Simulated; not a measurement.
{"formula": "Ag12In3Sn", "space_group": "P4/mmm", "property": "orbital make-up of the electronic states", "method": {"name": "r²SCAN, with Löwdin's projections of the states", "program": "our DFT code", "known_error": "In our tests on 61 crystals, our DFT code and VASP agreed within 0.05 eV on a centre and 1 point on a share nine times in ten, but another choice of orbitals often changes a share by 10 to 60% of itself, and typically moves a centre by 0.1 eV, or by 0.3 for an early metal's d and 0.7 for a metal's p."}, "notes": ["Our DFT code projects the states on free atoms' orbitals, made orthogonal by Löwdin's method, and our own script averages over energy, so counts and shares are approximate.", "A shell's centre is the mean energy of the middle 80% of its filled states, over all its element's atoms, and its marks are the means around their 10% and 90% points. Its count includes its share of the bonds, so a formally empty shell has one too.", "Energies are from the Fermi level, and states are counted down to −12 eV, or −17 for In 5s, In 5p, Sn 5s and Sn 5p. A shell may have gaps between its marks, so its centre is a mean and needn't be a level. Weight in a distant band can pull a mark far out, and the centre too.", "Densities of states are of both spins, and are converged to about 5%, except beside narrow peaks and in dips. Those at the Fermi level are averaged over about 0.1 eV, so beside a steep edge they take in its tail.", "The rest of the states lies in shells that aren't named, such as most elements' outer s, or in no orbital, as between the atoms. Most metals' empty p shells aren't projected on, so their neighbours' counts and shares take in part of that weight.", "These states are calculated without spin–orbit coupling, which would split In 5p and Sn 5p.", "The remaining notes are on the crystal's structure and ground state.", "r²SCAN puts grey tin, the reference for Sn, about 0.1 eV per atom too far below white tin, the metal (against the real difference in Mehl et al., arXiv:2010.07168). So a metal's formation energy can be about 0.1 eV too high for each Sn atom, as our fit to measured intermetallics also finds, with a wide scatter. That changes its energy above the hull only where elemental Sn is a competing phase."], "structure": {"cell": {"a": 4.182, "c": 16.893}, "sites": [["Ag", "1a", 0, 0, 0], ["Ag", "1b", 0, 0, 0.5], ["Ag", "2g", 0, 0, 0.2491], ["Ag", "4i", 0, 0.5, 0.1244], ["Ag", "4i", 0, 0.5, 0.3733], ["In", "1c", 0.5, 0.5, 0], ["In", "2h", 0.5, 0.5, 0.249], ["Sn", "1d", 0.5, 0.5, 0.5]], "relaxed_in": "r²SCAN", "starting_structure": "a calculated one from the Alexandria database"}, "values": {"filled_shells": {"Ag 4d": {"electrons_per_atom": 9.8, "centre_eV": -5.08, "lower_mark_eV": -6.2, "upper_mark_eV": -3.9}, "In 5s": {"electrons_per_atom": 1.4, "centre_eV": -5.96, "lower_mark_eV": -8.3, "upper_mark_eV": -1.4}, "In 5p": {"electrons_per_atom": 2.5, "centre_eV": -3.35, "lower_mark_eV": -6.5, "upper_mark_eV": -0.5}, "Sn 5s": {"electrons_per_atom": 1.7, "centre_eV": -7.37, "lower_mark_eV": -9.5, "upper_mark_eV": -1.8}, "Sn 5p": {"electrons_per_atom": 3.1, "centre_eV": -3.29, "lower_mark_eV": -6.3, "upper_mark_eV": -0.4}}, "states_at_the_fermi_level_per_eV_per_atom": 0.29, "mean_states_per_eV_per_atom_in_ranges_from_the_fermi_level": {"−1.5 to 0 eV": 0.31, "−0.3 to 0 eV": 0.3, "0 to 0.3 eV": 0.28, "0 to 1.5 eV": 0.27}, "shares_at_the_fermi_level_percent": {"In 5p": 35, "Sn 5p": 14, "Ag 4d": 12, "In 5s": 6, "Sn 5s": 2, "the rest": 31}, "states_at_the_fermi_level_per_eV_per_atom_of_its_element": {"Ag 4d": 0.048, "In 5s": 0.1, "In 5p": 0.55, "Sn 5s": 0.094, "Sn 5p": 0.65}}, "ground_state": {"method": "r²SCAN", "program": "our DFT code", "energy_above_hull_meV_per_atom": 23, "magnetic_order": "none"}, "notes_on_the_results": {"notes": ["Within 1.5 eV of the Fermi level the density of states, per eV and atom and averaged over about 0.1 eV, is highest (0.34) at −0.55 eV. Within 1.5 eV of the Fermi level it is lowest (0.24) at +1.35 eV."]}, "run_times": {"this_property": ["Our DFT code, r²SCAN single point with density of states (16 atoms, 243 k-points, 1,024-point k-mesh for the density of states): 53 s on 16 vCPUs (Intel Xeon)."]}}